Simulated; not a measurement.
{"formula": "Ag2Au9Sn", "space_group": "P4/mmm", "property": "plasma frequency and Fermi velocity", "method": {"name": "r²SCAN", "program": "The DFT code and BoltzTraP2 26.3.1", "known_error": "In our tests on 28 metals, its plasma frequencies missed the measured ones by 13% in the median and were mostly too high, most of all in the magnets Fe and FeSn, at 1.7 and 2.6 times the measured."}, "notes": ["BoltzTraP2 interpolated the bands from 1598 irreducible k-points. The sums over the Fermi surface are at 300 K, without spin–orbit coupling. The plasma frequency is Drude's, unscreened. All electrons are taken to have one mean free path λ, which isn't calculated. Correlations that make electrons heavier are left out."], "values": {"plasma_frequency_eV": 6.72, "rms_fermi_velocity_1e5_m_per_s": 9.87, "resistivity_times_mean_free_path_1e-16_ohm_m2": 11.2, "lowest_plasma_frequency_eV": 6.51, "highest_plasma_frequency_eV": 6.83, "resistivity_times_mean_free_path_along_best_axis_1e-16_ohm_m2": 10.9, "resistivity_times_mean_free_path_along_worst_axis_1e-16_ohm_m2": 12.0}, "structure": {"cell": {"a": 4.168, "c": 12.398}, "sites": [["Ag", "2g", 0, 0, 0.3376], ["Au", "1c", 0.5, 0.5, 0], ["Au", "2e", 0, 0.5, 0.5], ["Au", "2h", 0.5, 0.5, 0.3376], ["Au", "4i", 0, 0.5, 0.1739], ["Sn", "1a", 0, 0, 0]], "relaxed_in": "r²SCAN", "starting_structure": "a calculated one from the Alexandria database"}, "ground_state": {"method": "r²SCAN", "program": "dft", "energy_above_hull_meV_per_atom": 36, "magnetic_order": "none"}, "notes_on_the_results": {"notes": ["The plasma frequency is 6.83 eV in the ab plane and 6.51 along c, with a root mean square of 6.72. On their own k-mesh, these sums have 0.32 states per eV and atom at the Fermi level.", "The resistivity times λ is 10.9 × 10⁻¹⁶ Ω m² in the ab plane and 12.0 along c, with a harmonic mean of 11.2."]}, "run_times": {"this_property": ["r²SCAN single point with band energies (12 atoms, 196 k-points, bands at 50 k-points): 18 s on 4 vCPUs (AMD EPYC).", "r²SCAN single point with band energies, 10 runs (12 atoms, 196 k-points): from 7 s (bands at 105 k-points) to 38 s (bands at 320 k-points) on 16 vCPUs, summing to 3.6 min.", "BoltzTraP2, band interpolation and Boltzmann transport, 5 runs (12 atoms, 7 bands): from 12 s (50 irreducible k-points) to 32 s (1,598 irreducible k-points) on 4 vCPUs (Intel Xeon), summing to 94 s.", "Together these used 66 vCPU-minutes."]}}